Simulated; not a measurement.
{"formula": "Ru2GaGe", "space_group": "P4/mmm", "property": "relaxed structure and formation energy", "method": {"name": "r²SCAN", "program": "dft", "known_error": "On alloys and other crystals with few anions or none in our tests, it missed measured formation enthalpies by 0.05 eV per atom and volumes by 1.5% on average. Its competing phases and elements may have used any of our builds. Put on one zero, their energies agreed within 0.13 meV per atom in nine of ten, but about one magnetic run in fifty ended in another state."}, "notes": ["A learned potential took the relaxation's first steps, and DFT finished it. No distortion of lower symmetry was looked for, except any that an order of spins or orbitals brings, so the crystal may be unstable against one.", "The hull is built from a list of measured and predicted phases of these elements, in the same method. Most of those were relaxed by a learned potential and then loosely by DFT, which in a few left the potential's cell as it was.", "In our tests the cohesive energies of 22 transition metals missed by 0.4 eV per atom on average, and a compound carries its elements' errors in proportion.", "The states at the Fermi level are averaged over about 0.1 eV.", "The formation energy is relative to hcp Ru, α-Ga and diamond Ge."], "caution": "Some of these results are doubtful; see the notes after them.", "structure": {"cell": {"a": 2.999, "c": 6.01}, "sites": [["Ru", "2g", 0, 0, 0.256], ["Ga", "1c", 0.5, 0.5, 0], ["Ge", "1d", 0.5, 0.5, 0.5]], "relaxed_in": "r²SCAN", "before_relaxation": {"source": "a calculated one from the Open Quantum Materials Database", "space_group": "P4/mmm", "cell": {"a": 3.028, "c": 6.074}, "sites": [["Ru", "2g", 0, 0, 0.2557], ["Ga", "1c", 0.5, 0.5, 0], ["Ge", "1d", 0.5, 0.5, 0.5]]}}, "values": {"formation_energy_eV_per_atom": -0.3, "energy_above_hull_meV_per_atom": 3, "cohesive_energy_eV_per_atom": 5.13, "band_gap_eV": 0.0, "states_at_fermi_level_per_eV_per_atom": 0.51, "unenhanced_sommerfeld_coefficient_mJ_per_K2_per_mol_of_atoms": 1.2, "density_g_per_cm3": 10.58, "volume_Å3_per_atom": 13.51, "magnetic_order": "none", "dimensions_of_bonding": 3, "is_polar": false, "nearest_neighbours_Å": {"Ru–Ge": 2.58, "Ru–Ga": 2.62}, "neighbours": {"Ru": "4 Ge at 2.58 Å, 4 Ga at 2.62 Å and 6 Ru (1 at 2.93, 4 at 3.00 and 1 at 3.08 Å)", "Ga": "8 Ru at 2.62 Å, 4 Ga at 3.00 Å and 2 Ge at 3.01 Å", "Ge": "8 Ru at 2.58 Å, 4 Ge at 3.00 Å and 2 Ga at 3.01 Å"}, "lowest_mixture_of_other_formulas": [{"formula": "Ru3Ga2Ge", "space_group": "Cmmm", "share_of_atoms": 0.75, "formation_energy_eV_per_atom": -0.314, "structure_is_by_analogy": true}, {"formula": "Ru2Ge3", "space_group": "Pbcn", "share_of_atoms": 0.208, "formation_energy_eV_per_atom": -0.326, "structure_is_from": "the Materials Project"}, {"formula": "Ru", "share_of_atoms": 0.042}], "energy_above_that_mixture_meV_per_atom": 3}, "notes_on_the_results": {"notes": ["Another structure of this formula, one from the Materials Project in space group Fm-3m, lies 2 meV per atom below the crystal, which counts as a tie, and has nearly the same volume.", "No lower state came from starting with parallel spins."]}, "run_times": {"relaxation_and_ground_state": ["The learned potential PET-MAD, first guess at the structure, which DFT may not use (4 atoms): 11 s on 4 vCPUs (AMD EPYC).", "r²SCAN single point, 4 runs (4 atoms): from 7 s (192 k-points, spin-polarised) to 10 s (576 k-points, spin-polarised, light settings) on 4 vCPUs (AMD EPYC), summing to 31 s.", "r²SCAN relaxation (4 atoms, 648 k-points, 4 steps): 10 s on 4 vCPUs (AMD EPYC).", "r²SCAN relaxation (4 atoms, 3,872 k-points, 4 steps): 10 s on 16 vCPUs (AMD EPYC).", "r²SCAN single point with band energies (4 atoms, 810 k-points, bands at 364 k-points): 10 s on 4 vCPUs (AMD EPYC).", "Together these used 6.8 vCPU-minutes."]}}